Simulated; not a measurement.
{"formula": "LiHoO2", "space_group": "P2_1/c", "property": "band gap", "method": {"name": "HSE06, without phonons or spin–orbit coupling", "program": "our DFT code"}, "notes": ["Real 4f levels can lie within the gap, and absorb light below it.", "Coordinates of k are in the reciprocal axes of the conventional cell.", "The remaining notes are on the crystal's structure and ground state.", "A real form can lie above another if it is made at high pressure or temperature. DFT can also misrank two forms, as r²SCAN puts rutile above anatase, and hcp Co above bcc.", "Ho is calculated as trivalent, with its 4f electrons held in the core, so their moment and levels are left out. Its PAW file is pslibrary's, regenerated with an added f projector that was set by agreement with VASP."], "caution": "The crystal's structure or ground state is in some doubt; see the notes after the results.", "values": {"band_gap_eV": 5.7, "gap_type": "direct", "valence_top_at": "Γ", "conduction_bottom_at": "Γ", "least_direct_gap_eV": 5.7}, "structure": {"cell": {"a": 6.144, "b": 6.086, "c": 6.236, "beta": 119.42}, "sites": [["Li", "4e", 0.2062, 0.157, 0.432], ["Ho", "4e", 0.2676, 0.6311, 0.5231], ["O", "4e", 0.0474, 0.6079, 0.7364], ["O", "4e", 0.4869, 0.1742, 0.1509]], "relaxed_in": "r²SCAN", "starting_structure": "a calculated one from the Materials Project"}, "ground_state": {"method": "r²SCAN", "program": "our DFT code", "energy_above_hull_meV_per_atom": 13, "band_gap_eV": 4.74, "magnetic_order_without_4f_moments": "none"}, "notes_on_the_results": {"notes": ["The valence bands are as high at a point near k = (0.19, 0, −0.23), to within 0.01 eV.", "The remaining notes are on the crystal's structure and ground state.", "The crystal lies 13 meV per atom above another structure of this formula, one built by analogy with a form of LiDyO₂, in space group Pnma."], "on_the_method": {"known_error": "In our tests on crystals other than halides to which it gave 4 to 6 eV, HSE06 missed 14 measured band gaps by 0.4 eV on average, nearly always too narrow, and 28 edges of absorption by as much, either way."}}, "run_times": {"this_property": ["Our DFT code, HSE06 single point with band energies (16 atoms, 3×3×3 k-mesh, bands at 9 k-points): 1.8 min on 16 vCPUs (AMD EPYC)."]}}